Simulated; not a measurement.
{"formula": "HfZrS", "space_group": "C2/m", "property": "orbital make-up of the electronic states", "method": {"name": "r²SCAN, with Löwdin's projections of the states", "program": "our DFT code", "known_error": "In our tests on 61 crystals, our DFT code and VASP agreed within 0.05 eV on a centre and 1 point on a share nine times in ten, but another choice of orbitals often changes a share by 10 to 60% of itself, and typically moves a centre by 0.1 eV, or by 0.3 for an early metal's d and 0.7 for a metal's p."}, "notes": ["Our DFT code projects the states on free atoms' orbitals, made orthogonal by Löwdin's method, and our own script averages over energy, so counts and shares are approximate.", "A shell's centre is the mean energy of the middle 80% of its filled states, over all its element's atoms, and its marks are the means around their 10% and 90% points. Its count includes its share of the bonds, so a formally empty shell has one too.", "Energies are from the Fermi level, and states are counted down to −17 eV. A shell may have gaps between its marks, so its centre is a mean and needn't be a level. Weight in a distant band can pull a mark far out, and the centre too.", "Densities of states are of both spins, and are converged to about 5%, except beside narrow peaks and in dips. Those at the Fermi level are averaged over about 0.1 eV, so beside a steep edge they take in its tail.", "The rest of the states lies in shells that aren't named, such as most elements' outer s, or in no orbital, as between the atoms. Most metals' empty p shells aren't projected on, so their neighbours' counts and shares take in part of that weight.", "These states are calculated without spin–orbit coupling, which would split Hf 5d."], "structure": {"cell": {"a": 12.856, "b": 3.476, "c": 6.02, "beta": 117.93}, "sites": [["Hf", "4i", 0.1048, 0, 0.4386], ["Zr", "4i", 0.3934, 0, 0.0601], ["S", "4i", 0.2511, 0, 0.2558]], "relaxed_in": "r²SCAN", "starting_structure": "a calculated one from the Alexandria database"}, "values": {"filled_shells": {"Hf 5d": {"electrons_per_atom": 3.0, "centre_eV": -2.48, "lower_mark_eV": -8.1, "upper_mark_eV": -0.7}, "Zr 4d": {"electrons_per_atom": 3.1, "centre_eV": -2.32, "lower_mark_eV": -7.3, "upper_mark_eV": -0.6}, "S 3p": {"electrons_per_atom": 4.5, "centre_eV": -6.09, "lower_mark_eV": -7.4, "upper_mark_eV": -4.0}}, "states_at_the_fermi_level_per_eV_per_atom": 0.27, "mean_states_per_eV_per_atom_in_ranges_from_the_fermi_level": {"−1.5 to 0 eV": 0.69, "−0.3 to 0 eV": 0.25, "0 to 0.3 eV": 0.33, "0 to 1.5 eV": 0.7}, "shares_at_the_fermi_level_percent": {"Zr 4d": 49, "Hf 5d": 41, "S 3p": 3, "the rest": 7}, "states_at_the_fermi_level_per_eV_per_atom_of_its_element": {"Hf 5d": 0.33, "Zr 4d": 0.41, "S 3p": 0.025}}, "ground_state": {"method": "r²SCAN", "program": "our DFT code", "energy_above_hull_meV_per_atom": 48, "magnetic_order": "none"}, "notes_on_the_results": {"notes": ["Within 1.5 eV of the Fermi level the density of states, per eV and atom and averaged over about 0.1 eV, is highest (1.22) at −1.40 eV. It stays above half of that from −1.83 to −0.58 eV, which reaches beyond those 1.5 eV. Within 1.5 eV of the Fermi level it is lowest (0.25) at −0.10 eV."]}, "run_times": {"this_property": ["Our DFT code, r²SCAN single point with density of states (6 atoms, 847 k-points, 5,200-point k-mesh for the density of states): 45 s on 16 vCPUs (AMD EPYC)."]}}